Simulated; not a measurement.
{"property": "core-level binding energies and their shifts (XPS)", "surface": "aminated monoclinic HfO₂(001), with 3.8 bridging NH₂ and 3.8 bridging OH per nm²", "species": "Hacac (acetylacetone (enol)), after a reaction on the surface. It is split into C5H7O2 (bonded to the surface's Hf) and H (bonded to the surface's N). Within the adsorbate 1 O–H bond opened. Within the slab 1 Hf–N bond opened.", "structure_from": "r²SCAN+rVV10 in our DFT code relaxed it, after a search with a learned potential. That search was for the whole adsorbate and met this product on the way, so other products may lie lower, and the barrier to it wasn't calculated. In that functional it lies at -1.90 eV from the clean slab and the free adsorbate.", "series": ["Core levels of the products of the adsorption of Hacac on monoclinic HfO₂(001), changing how the surface is ended"], "slab": "The slab was cut from the bulk crystal, with 4 trilayers, of which the lowest is held. NH₃ was split on it, at places that were sought with the learned potential PET-MAD and ranked in r²SCAN+rVV10. Its back has the same ending, which is held too. Here its cell has 32 H, 8 N, 66 O, 32 Hf and 5 C in all, on 1.06 nm², which makes 0.95 of the added species per nm². The clean face is metastable, as a rearranged form of a slab of 128 atoms lies about 0.5 eV lower in r²SCAN+rVV10.", "definition": "A binding energy is the energy that takes one electron out of that atom's core shell, with the other electrons relaxed and the nuclei held, as in the main line of an X-ray photoelectron spectrum (XPS). It counts from the clean face's vacuum level, with the substrate's own lines held where they are on the clean face, as spectra are aligned in practice. A measured spectrum counts from the sample's Fermi level, and so lies several eV lower, so it's the distances between the lines here, the substrate's included, that compare with one. A shift is this line less the other, so that a positive one is a higher binding energy. Its initial-state part is the change in the depth of the shell's Kohn–Sham level without a hole, and its final-state part is the rest, which is negative where the hole is better screened. Satellites, multiplets and vibrations are left out.", "method": "Plane-wave PAW DFT in VASP 6.6.1, in r²SCAN, HSE06 and PBEsol, all on that one structure, with a cutoff of 450 eV, real-space projectors, Gaussian smearing of 0.05 eV, the Γ point, and the Coulomb kernel cut off across the vacuum. The PAW files are H, N_GW, O, Hf_sv_GW and C. Each energy is the difference of two self-consistent total energies, with and without the hole (ΔSCF). The hole is spherical and has no spin, and the rest of the core is frozen. The runs have no spin. The electron leaves the slab. Our own classical correction turns the thin slab, with a hole in every cell, into a thick solid with one hole. It treats the hole as a charge in a layered dielectric (after Komsa and Pasquarello, Phys. Rev. Lett. 110, 095505, 2013), whose permittivity is the slab's own answer to a field in r²SCAN. With a hole the bands' fillings are held, with few or no empty bands, so VASP's warnings of too few bands and of their order are expected. The energy is minimised until a step gains under 3 meV, or for at most 16 steps (twice, if those still gain over 30), in PBEsol from the ground state's orbitals, and then in each other functional from the last one's. That aims at the state which grows out of the ground state, though where the hole pulls an empty level down, electrons can drift into it. Charges are Bader's, from critic2, and count the hole's own. They're only a rough guide to a shift, since a hole makes its atom's basin swell, and the border between two atoms of one element moves easily. So a species' gain of Bader electrons overstates what the hole draws from the slab, most of all where its atom is bonded to the surface. A bond here is a distance within about 0.4 Å of the sum of two covalent radii.", "scale": "The calculation gives only differences, so each functional is made to match one measured line of each element, which no shift depends on: O 1s at 539.9 eV in H2O gas (as given by Ozaki et al., 2016); C 1s at 290.84 eV in CH4 gas (as given by Wang and Chong, 2025); Hf 4f7/2 at 14.2 eV from the Fermi level in hafnium (as given by the X-Ray Data Booklet), with HSE06 made to match r²SCAN on HfCl4 gas instead; N 1s at 405.52 eV in NH3 gas (as given by Jana and Herbert, 2023). ", "known_errors": "Our lab check was on OH, water and small molecules on oxides, half of them on TiO₂. r²SCAN missed 14 measured shifts between two lines of one element in one sample by 0.30 eV on average, or 11% of their mean size (HSE06 by 0.31 eV and PBEsol by 0.29 eV), and by 1.1 at most, and had the right sign in 14 of the 14 of 0.2 eV or more. It missed 4 distances between lines of unlike elements by 0.34 eV on average, or 0.16% (HSE06 by 0.26 eV and PBEsol by 0.53 eV), and by 0.5 at most. That met our own marks. It had no case like this one, with such a species on this sort of substrate, so these values' errors may be larger. A transition metal's own line in a compound is less sure: r²SCAN missed 6 measured shifts of Ti, Cr, Fe and Co between gases by 0.45 eV on average, or 18% (HSE06 by 0.30 eV). The scale of Hf is set in a metallic crystal, and carries over to other materials less well. On such scales r²SCAN's binding energies of gases were off from measurements by -0.1 to +0.1 eV for Sn, -1.2 to -0.3 eV for Ti, -1.1 to -0.3 eV for Cr, +0.3 to +0.4 eV for Fe and +0.2 to +0.9 eV for Co (at most 0.3%), and no other element was tested. A distance between such a line and another element's has that error too, and shifts between like compounds should be surer. On the molecules by which we chose the PAW files, r²SCAN's shifts differed on average from those of all-electron PySCF, whose whole core relaxes, by 0.03 eV for O (2%; 8 molecules; 0.05 eV in the final-state part alone), 0.05 eV for C (1%; 10 molecules; 0.03 eV in the final-state part alone), 0.04 eV for Hf (2%; 3 molecules; 0.25 eV in the final-state part alone) and 0.04 eV for N (1%; 8 molecules; 0.02 eV in the final-state part alone). In tests on a few insulators and semiconductors, a line moved by 0.03 eV on average and 0.16 at most with the holes twice as far apart, at the same coverage (21 holes, in PBEsol); by 0.03 eV on average and 0.10 at most with a thicker slab (9 holes, in PBEsol); by 0.01 eV on average and 0.08 at most with a finer k-mesh (15 holes, in PBEsol); by 0.03 eV on average and 0.13 at most with a cutoff of 600 eV and exact projectors (9 holes, in r²SCAN). Between our thin slabs of one compound, the distance of the substrate's own lines from each other varies by up to about 0.4 eV (0.7 in SrTiO₃). No shift of a surface species from a free molecule was checked against measurements, and such a one also has the error of the face's vacuum level. The lines are for this coverage, and include the field of the species in the other cells. In three PBEsol tests outside metals, a quarter of the coverage moved a line by 0.14 to 0.37 eV, or 14 to 27% of the species' change to the vacuum level. A line also depends on its structure: bonds 0.02 Å shorter moved one molecule's Hf 4f by 0.22 eV.", "substrate": {"about": "Its own lines are of a hole on one atom near the clean slab's middle, which is only 5 Å under its outermost atoms, moved by their initial-state shifts to the mean of that element's atoms there.", "binding_energy_eV": {"Hf 4f7/2": {"r²SCAN": 20.8, "HSE06": 20.77, "PBEsol": 20.41}, "O 1s": {"r²SCAN": 534.71, "HSE06": 534.7, "PBEsol": 534.81}}, "standard_deviation_of_those_atoms'_levels_in_r²SCAN_eV": {"Hf": 0.02, "O": 0.16}, "electronic_permittivity_in_the_slab's_middle_in_r²SCAN": 4.3, "change_of_the_vacuum_level_from_the_clean_face's_in_r²SCAN_eV": -1.0}, "lines": [{"line": "O 1s", "atom": "O1", "which_is": "O in C5H7O2, bonded to C, and to 2 Hf of the surface", "atoms_like_it_with_itself": 1, "bond_lengths_ang": {"C": [1.3], "surface Hf": [2.29, 2.32]}, "height_over_the_clean_face's_outermost_heavy_atom_ang": 0.0, "binding_energy_eV": {"r²SCAN": 536.65, "HSE06": 536.61, "PBEsol": 536.65}, "shifts": [{"from": "the substrate's own line", "eV": {"r²SCAN": 1.94, "HSE06": 1.91, "PBEsol": 1.83}, "initial-state_part_in_r²SCAN_eV": 1.28, "final-state_part_in_r²SCAN_eV": 0.66}, {"from": "free Hacac's O bonded to C", "eV": {"r²SCAN": -0.57, "HSE06": -0.58, "PBEsol": -0.68}, "initial-state_part_in_r²SCAN_eV": 0.81, "final-state_part_in_r²SCAN_eV": -1.38}], "in_r²SCAN": {"bader_charge_without_and_with_the_hole_e": [-1.28, -0.76], "species'_gain_of_bader_electrons_with_the_hole": 0.21, "correction_for_the_hole's_images_already_included_eV": 3.31}}, {"line": "C 1s", "atom": "C2", "which_is": "C in C5H7O2, bonded to O and 2 C", "atoms_like_it_with_itself": 2, "bond_lengths_ang": {"O": [1.3], "C": [1.38, 1.5]}, "height_over_the_clean_face's_outermost_heavy_atom_ang": 1.3, "doubt": "Its energy was slow to settle, probably as electrons drifted into a level that the hole pulls down. So every functional's value may include some or all of that transfer, and a measured line may be split, or lie higher. ", "binding_energy_eV": {"r²SCAN": 291.88, "HSE06": 292.12, "PBEsol": 291.75}, "shifts": [{"from": "free Hacac's C bonded to O and 2 C (the mean of 2 such atoms, at 292.87 eV in r²SCAN)", "eV": {"r²SCAN": -0.99, "HSE06": -0.93, "PBEsol": -1.1}, "initial-state_part_in_r²SCAN_eV": 0.62, "final-state_part_in_r²SCAN_eV": -1.61}], "in_r²SCAN": {"bader_charge_without_and_with_the_hole_e": [0.63, -0.46], "species'_gain_of_bader_electrons_with_the_hole": 0.26, "range_of_the_like_atoms'_initial-state_shifts_from_this_one_eV": [0.0, 0.12], "correction_for_the_hole's_images_already_included_eV": 3.42}}, {"line": "O 1s", "atom": "O3", "which_is": "O in C5H7O2, bonded to C, and to Hf of the surface", "atoms_like_it_with_itself": 1, "bond_lengths_ang": {"C": [1.24], "surface Hf": [2.22]}, "height_over_the_clean_face's_outermost_heavy_atom_ang": 0.6, "binding_energy_eV": {"r²SCAN": 536.52, "HSE06": 536.51, "PBEsol": 536.54}, "shifts": [{"from": "the substrate's own line", "eV": {"r²SCAN": 1.81, "HSE06": 1.82, "PBEsol": 1.73}, "initial-state_part_in_r²SCAN_eV": 1.15, "final-state_part_in_r²SCAN_eV": 0.66}, {"from": "free Hacac's O bonded to C", "eV": {"r²SCAN": -0.69, "HSE06": -0.67, "PBEsol": -0.79}, "initial-state_part_in_r²SCAN_eV": 0.69, "final-state_part_in_r²SCAN_eV": -1.38}], "in_r²SCAN": {"bader_charge_without_and_with_the_hole_e": [-1.23, -0.75], "species'_gain_of_bader_electrons_with_the_hole": 0.18, "correction_for_the_hole's_images_already_included_eV": 3.39}}, {"line": "C 1s", "atom": "C4", "which_is": "C in C5H7O2, bonded to 3 H and C", "atoms_like_it_with_itself": 2, "bond_lengths_ang": {"H": [1.09, 1.09, 1.09], "C": [1.5]}, "height_over_the_clean_face's_outermost_heavy_atom_ang": 1.9, "binding_energy_eV": {"r²SCAN": 290.03, "HSE06": 290.1, "PBEsol": 289.93}, "shifts": [{"from": "free Hacac's C bonded to 3 H and C (the mean of 2 such atoms, at 291.05 eV in r²SCAN, which lie from 290.88 to 291.21)", "eV": {"HSE06": -0.99, "PBEsol": -1.11}, "initial-state_part_in_r²SCAN_eV": 0.26, "final-state_part_in_r²SCAN_eV": -1.27}], "in_r²SCAN": {"bader_charge_without_and_with_the_hole_e": [-0.08, -1.16], "species'_gain_of_bader_electrons_with_the_hole": 0.13, "range_of_the_like_atoms'_initial-state_shifts_from_this_one_eV": [0.0, 0.15], "correction_for_the_hole's_images_already_included_eV": 3.53}}, {"line": "C 1s", "atom": "C5", "which_is": "C in C5H7O2, bonded to H and 2 C", "atoms_like_it_with_itself": 1, "bond_lengths_ang": {"H": [1.08], "C": [1.38, 1.43]}, "height_over_the_clean_face's_outermost_heavy_atom_ang": 2.1, "binding_energy_eV": {"r²SCAN": 289.33, "HSE06": 289.39, "PBEsol": 289.34}, "shifts": [{"from": "free Hacac's C bonded to H and 2 C", "eV": {"r²SCAN": -0.81, "HSE06": -0.77, "PBEsol": -0.9}, "initial-state_part_in_r²SCAN_eV": 0.57, "final-state_part_in_r²SCAN_eV": -1.38}], "in_r²SCAN": {"bader_charge_without_and_with_the_hole_e": [0.06, -1.22], "species'_gain_of_bader_electrons_with_the_hole": 0.18, "correction_for_the_hole's_images_already_included_eV": 3.5}}, {"line": "Hf 4f7/2", "atom": "Hf6", "which_is": "surface Hf bonded to 6 O, and to O of the species", "atoms_like_it_with_itself": 1, "bond_lengths_ang": {"O": [2.0, 2.02, 2.15, 2.17, 2.19, 2.22], "species O": [2.32]}, "height_over_the_clean_face's_outermost_heavy_atom_ang": -1.6, "binding_energy_eV": {"r²SCAN": 20.88, "HSE06": 20.86, "PBEsol": 20.48}, "shifts": [{"from": "the substrate's own line", "eV": {"r²SCAN": 0.08, "HSE06": 0.09, "PBEsol": 0.06}, "initial-state_part_in_r²SCAN_eV": -0.03, "final-state_part_in_r²SCAN_eV": 0.11}], "in_r²SCAN": {"bader_charge_without_and_with_the_hole_e": [2.64, 2.78], "correction_for_the_hole's_images_already_included_eV": 3.07}}, {"line": "N 1s", "atom": "N7", "which_is": "surface N bonded to 3 H and Hf", "atoms_like_it_with_itself": 1, "bond_lengths_ang": {"H": [1.02, 1.02], "Hf": [2.42]}, "hydrogen_bonds": ["donated to O, 2.15 Å from the H"], "height_over_the_clean_face's_outermost_heavy_atom_ang": 0.9, "binding_energy_eV": {"r²SCAN": 405.01, "HSE06": 405.08, "PBEsol": 404.88}, "in_r²SCAN": {"bader_charge_without_and_with_the_hole_e": [-1.28, -1.34], "correction_for_the_hole's_images_already_included_eV": 3.32}}, {"line": "Hf 4f7/2", "atom": "Hf8", "which_is": "surface Hf bonded to 5 O and N, and to O of the species", "atoms_like_it_with_itself": 2, "bond_lengths_ang": {"O": [2.01, 2.06, 2.13, 2.2, 2.23], "N": [2.23], "species O": [2.22]}, "height_over_the_clean_face's_outermost_heavy_atom_ang": -1.2, "binding_energy_eV": {"r²SCAN": 20.71, "HSE06": 20.68, "PBEsol": 20.32}, "shifts": [{"from": "the substrate's own line", "eV": {"r²SCAN": -0.09, "HSE06": -0.09, "PBEsol": -0.09}, "initial-state_part_in_r²SCAN_eV": -0.23, "final-state_part_in_r²SCAN_eV": 0.14}], "in_r²SCAN": {"bader_charge_without_and_with_the_hole_e": [2.63, 2.78], "range_of_the_like_atoms'_initial-state_shifts_from_this_one_eV": [0.0, 0.22], "correction_for_the_hole's_images_already_included_eV": 3.1}}], "agreement_of_the_functionals": {"shifts_whose_sign_they_agree_on": 7, "shifts_whose_sign_they_disagree_on": 0, "other_shifts_within_0.1_eV_of_zero_in_one_or_more": 2, "their_mean_span": "0.10 eV, or 11% of the shifts' mean size"}, "clean_face's_top_atoms'_binding_energies_in_r²SCAN_eV": ["N bonded to 2 H and 2 Hf, 0.0 Å deep: 402.16", "Hf bonded to 5 O and N, 1.3 Å deep: 20.60", "O bonded to H and 2 Hf, 0.9 Å deep: 535.74", "Hf bonded to 6 O and N, 1.6 Å deep: 20.81", "O bonded to 2 Hf, 0.4 Å deep: 534.07", "O bonded to 3 Hf, 1.8 Å deep: 534.58", "O bonded to 4 Hf, 2.9 Å deep: 535.05"], "structure": {"about": "In Å, with z along the outward normal. The atoms with lines are numbered, and the rest of the species and the slab's nearest atoms follow.", "cell_ang": [[10.179, 0.0, 0.0], [0.0, 10.368, 0.0], [0.0, 0.0, 26.0]], "atoms": ["O1 0.00 0.00 0.00", "C2 -0.11 -0.11 1.29", "O3 1.65 -2.54 0.66", "C4 -1.18 0.70 1.96", "C5 0.73 -0.87 2.08", "Hf6 -1.38 -0.92 -1.62", "N7 1.67 2.33 0.95", "Hf8 0.73 -3.36 -1.19", "C 1.67 -1.88 1.71", "C 2.75 -2.25 2.70", "H -2.15 0.32 1.63", "H -1.14 1.74 1.61", "H -1.12 0.64 3.04", "H 0.66 -0.69 3.15", "H 2.76 -1.61 3.58", "H 2.63 -3.29 3.00", "H 3.70 -2.18 2.16", "H 1.10 2.99 1.46", "H 2.62 2.70 0.85", "H 1.75 1.48 1.51", "O -0.88 -2.44 -0.42", "O -3.16 -1.86 -1.86", "O 2.01 -1.91 -1.90", "O 0.20 -4.88 -2.59", "O -2.48 0.76 -0.88", "O -2.10 -0.22 -3.55", "O 0.18 0.29 -2.57", "O 2.59 -4.50 -0.91", "O -0.30 -2.37 -2.90", "N -0.06 -5.04 0.04", "O -0.78 2.70 -0.41", "H 3.16 -3.81 -0.49", "Hf 0.78 1.77 -1.22", "H -1.85 1.51 -0.62", "H 3.25 1.40 -0.65", "H 0.70 -5.66 0.31", "O 2.62 0.69 -0.93", "O 4.46 -2.45 -0.40", "H -1.88 -3.66 -0.58", "H 5.73 -0.58 0.32", "H -0.56 -4.79 0.88"]}, "run_times": ["the ground state of a slab in VASP, in PBEsol and then r²SCAN and then HSE06, with its answer to a field (143 atoms): 2,404 s on 16 vCPUs (Intel Xeon).", "a core hole of a slab in VASP, in PBEsol and then r²SCAN and then HSE06, 8 runs (143 atoms): 1,425 to 2,487 s each on 16 vCPUs (AMD EPYC, Intel Xeon)."]}